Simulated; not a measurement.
{"formula": "TiCuAu2", "space_group": "Pmmm", "property": "Mössbauer parameters", "of": {"nucleus": "197Au"}, "method": {"name": "r²SCAN", "program": "dft", "known_error": "Those of linear gold(I) were 11 to 38% too small, and those of square-planar gold(III) up to 1.9 mm/s off, most of all where the measured one is near zero. These runs use the DFT code's usual PAW data, as the ground state did."}, "notes": ["The hyperfine field rests on the calculated magnetic order, leaves out its orbital and dipolar parts, which can be as large, and isn't given as a value. It has hardly been tested at this nucleus, and may be several times off.", "Spin–orbit coupling is left out, which can move the gradients at and beside Au. In our tests it moved some heavy elements' by next to nothing, and Bi's in Bi₂Se₃ by over half.", "The gradients are those of the magnetic state, whose order, uneven filling of the orbitals or slight distortion can give a site a gradient or an asymmetry that the structure's symmetry forbids.", "The line was fitted to shifts from −1.47 to +2.45 mm/s, so one outside that range may be further off.", "The remaining notes are on the crystal's structure and ground state.", "r²SCAN can give a metal moments that are too large, or that the real one lacks, and can choose the wrong order."], "caution": "Some of these results are doubtful; see the notes after them.", "values": {"sites": {"Au1": {"isomer_shift_mm_per_s": null, "quadrupole_splitting_mm_per_s": -1.18, "Vzz_1e21_V_per_m2": -11.0, "asymmetry": 0.23, "Vzz_axis": "along c (towards a neighbouring Au)", "contact_hyperfine_field_T": null}, "Au2": {"isomer_shift_mm_per_s": null, "quadrupole_splitting_mm_per_s": 0.34, "Vzz_1e21_V_per_m2": 3.08, "asymmetry": 0.51, "Vzz_axis": "along b", "contact_hyperfine_field_T": null}}}, "structure": {"cell": {"a": 3.049, "b": 6.108, "c": 6.742}, "sites": [["Ti", "2m", 0, 0.2309, 0], ["Cu", "2n", 0, 0.2685, 0.5], ["Au", "2s", 0.5, 0, 0.279], ["Au", "2t", 0.5, 0.5, 0.2498]], "relaxed_in": "r²SCAN", "starting_structure": "a calculated one from the Alexandria database"}, "ground_state": {"method": "r²SCAN", "program": "dft", "energy_above_hull_meV_per_atom": 81, "magnetic_order": "antiferromagnetic", "kind_of_order_is_decided_in_this_method": false}, "notes_on_the_results": {"notes": ["The parameters are for atoms at rest. Velocities are for the γ ray of 77.3 keV. The splitting has the sign of eQVzz, for the ground level's tabulated quadrupole moment Q of +547 mb (Stone, IAEA, INDC(NDS)-0833, 2021). A site's number counts its element's sites in the structure's order.", "At Au1 the isomer shift comes out as +3.80 mm/s.", "At Au1 the calculation gives a contact hyperfine field of size 53.8 T.", "At Au2 the isomer shift comes out as +3.98 mm/s.", "At Au2, a coarser mesh of k-points changes the quadrupole splitting by 0.02 mm/s.", "At Au2 the calculation gives a contact hyperfine field of zero.", "By Löwdin's projections in the DFT code, Au1's d orbitals hold 9.65 electrons, and dxy + dx²−y² − (dxz + dyz)/2 − dz² is +0.03, with z along the axis of Vzz; Au2's d orbitals hold 9.66 electrons, and dxy + dx²−y² − (dxz + dyz)/2 − dz² is 0.00, with z along the axis of Vzz. These counts move charge from anions to cations, so they compare only between sites with like neighbours, and to about 0.03 electron. A positive imbalance makes Vzz more positive, but uneven p orbitals, which aren't counted, often outweigh it.", "The isomer shift is against a source in Pt, from the density at the nucleus by a straight line that is fitted to the measured shifts of 12 sites. It misses those by nearly a fifth of their range, so the shift isn't given as a value.", "The remaining notes are on the crystal's structure and ground state.", "The crystal's relaxation began in space group P4/mmm with 4 atoms in the primitive cell, and didn't keep that symmetry.", "Against the structure on which the magnetic orders were first compared, the lowest one's relaxation shifts atoms by up to 0.12 Å."]}, "run_times": {"this_property": ["r²SCAN single point with electric field gradients (16 atoms, 768 k-points, spin-polarised): 4.1 min on 16 vCPUs (Intel Xeon).", "r²SCAN single point with electric field gradients on a coarser k-mesh as a check (16 atoms, 352 k-points, spin-polarised): 95 s on 16 vCPUs (Intel Xeon).", "r²SCAN single point (16 atoms, 864 k-points, spin-polarised): 2.0 min on 16 vCPUs (Intel Xeon).", "Together these used 2.0 vCPU-hours."]}}